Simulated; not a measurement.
{"series": "The residual resistivity of amorphous Mo–Si–N with Mo:Si about 4:1", "what_changes": "the share of N", "about": "These values are gathered from the members' own records, and the series may have further members that aren't given here. A pair of members is compared in the methods that have both. The methods disagree on it if two put it in opposite orders, each by more than any stated margin, and it's otherwise too close to tell if one is within that margin. Signs are counted likewise. A percentage is null where the mean size is within the margin. Agreement between methods doesn't show that they're right.", "quantities": [{"quantity": "the residual resistivity, in µΩ·cm", "methods_and_checks": ["The Kubo–Greenwood formula on plane-wave DFT in VASP, with our own extrapolation from an added scattering rate η to none, in three glasses of about 140 atoms that a learned potential quenched, with their atoms at rest after relaxations by a learned potential and then PBEsol. The cells' scatter leaves a value unsure by several per cent or more, in all the methods alike, so close members' order is unsure. We haven't tested the size of the glass's cell, or the speed of its quench. This method missed its lab check on glasses. r²SCAN (or PBEsol, for one with moments) was off by a factor of 1.5 on average, where our limit for passing is 1.35, against the measured resistivities of 14 amorphous alloys of transition metals with Si, Al or N. It was too low for 12 of them, and sevenfold too low for the richest in Si. It also put two of Ti with Si in the wrong order, among three pairs that differ only in composition. All were of two elements, only one had N, and none had Cu, Ru, Rh, Ir, B, C, O or two transition metals."], "members": [{"member": "10.0 at.% N", "note": "Its Si atoms have on average 0.0 N within 2.2 Å. So fast a quench keeps much of the melt's chemical order, and a real film may have more such bonds, and another resistivity.", "r²SCAN": 142.0, "PBEsol": 137.0, "LDA": 136.0}, {"member": "25.0 at.% N", "note": "Its Si atoms have on average 0.1 N within 2.2 Å. So fast a quench keeps much of the melt's chemical order, and a real film may have more such bonds, and another resistivity.", "r²SCAN": 170.0, "PBEsol": 163.0, "LDA": 162.0}, {"member": "40.0 at.% N", "note": "Its Si atoms have on average 1.7 N within 2.2 Å. So fast a quench keeps much of the melt's chemical order, and a real film may have more such bonds, and another resistivity.", "r²SCAN": 245.0, "PBEsol": 231.0, "LDA": 230.0}], "agreement": {"margin": 10.0, "all methods": {"on_each_member's_sign": {"agree": 3, "disagree": 0}, "on_each_pair's_order": {"agree": 3, "disagree": 0}}, "PBEsol against r²SCAN": {"on_each_member's_sign": {"agree": 3, "disagree": 0}, "on_each_pair's_order": {"agree": 3, "disagree": 0}, "mean_difference": -8.67, "mean_absolute_difference_as_percent_of_the_mean_size": 4.7, "mean_absolute_difference_in_changes_between_members_as_percent_of_their_mean_size": 8.7}, "LDA against r²SCAN": {"on_each_member's_sign": {"agree": 3, "disagree": 0}, "on_each_pair's_order": {"agree": 3, "disagree": 0}, "mean_difference": -9.67, "mean_absolute_difference_as_percent_of_the_mean_size": 5.2, "mean_absolute_difference_in_changes_between_members_as_percent_of_their_mean_size": 8.7}}}]}